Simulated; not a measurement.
{"formula": "MgZnTe2", "space_group": "Pmn2_1", "property": "orbital make-up of the electronic states", "method": {"name": "r²SCAN+rVV10, with Löwdin's projections of the states", "program": "our DFT code", "known_error": "In our tests on 61 crystals, our DFT code and VASP agreed within 0.05 eV on a centre and 1 point on a share nine times in ten, but another choice of orbitals often changes a share by 10 to 60% of itself, and typically moves a centre by 0.1 eV, or by 0.3 for an early metal's d and 0.7 for a metal's p."}, "notes": ["Our DFT code projects the states on free atoms' orbitals, made orthogonal by Löwdin's method, and our own script averages over energy, so counts and shares are approximate.", "A shell's centre is the mean energy of the middle 80% of its filled states, over all its element's atoms, and its marks are the means around their 10% and 90% points. Its count includes its share of the bonds, so a formally empty shell has one too.", "In our tests against measurement (in arXiv:1505.05245 and arXiv:2007.11150), r²SCAN put the d states of Zn and Cd 1.6 to 3.2 eV too high.", "Energies are from the valence-band top, and states are counted down to −17 eV. A shell may have gaps between its marks, so its centre is a mean and needn't be a level. Weight in a distant band can pull a mark far out, and the centre too.", "The shares of the highest filled and the lowest empty state are means over any states that are degenerate with them. Those within 0.3 eV can differ, since a flatter band nearby can outweigh that state.", "These states are calculated without spin–orbit coupling, which would split Te 5p.", "The remaining notes are on the crystal's structure and ground state.", "The gap in r²SCAN+rVV10 is typically 20 to 30% too narrow, by our tests.", "With spin–orbit coupling a gap in r²SCAN+rVV10 is usually too narrow, so it needn't be nearer the real one than the gap without."], "caution": "Some of these results are doubtful; see the notes after them.", "values": {"filled_shells": {"Zn 3d": {"electrons_per_atom": 10.0, "centre_eV": -6.57, "lower_mark_eV": -6.7, "upper_mark_eV": -6.4}, "Te 5s": {"electrons_per_atom": 1.9, "centre_eV": -10.57, "lower_mark_eV": -11.0, "upper_mark_eV": -8.6}, "Te 5p": {"electrons_per_atom": 5.2, "centre_eV": -1.91, "lower_mark_eV": -4.0, "upper_mark_eV": -0.7}}, "shares_within_0.3_eV_of_the_valence_band_top_percent": {"Te 5p": 95, "Zn 3d": 2, "the rest": 3}, "shares_within_0.3_eV_of_the_conduction_band_bottom_percent": {"Te 5p": 21, "Te 5s": 10, "the rest": 69}, "shares_of_the_highest_filled_state_percent": {"Te 5p": 95, "Zn 3d": 3, "the rest": 2}, "shares_of_the_lowest_empty_state_percent": {"Te 5s": 29, "Te 5p": 4, "the rest": 67}}, "structure": {"cell": {"a": 4.396, "b": 7.728, "c": 7.226}, "sites": [["Mg", "2a", 0, 0.086, 0], ["Zn", "2a", 0, 0.4233, 0.4981], ["Te", "2a", 0, 0.0997, 0.617], ["Te", "2a", 0, 0.4262, 0.1305]], "relaxed_in": "r²SCAN+rVV10", "starting_structure": "a calculated one from the Alexandria database"}, "ground_state": {"method": "r²SCAN+rVV10", "program": "our DFT code", "energy_above_hull_meV_per_atom": 21, "magnetic_order": "none"}, "notes_on_the_results": {"notes": ["The rest of the states lies in shells that aren't named, such as most elements' outer s, or in no orbital, as between the atoms. At the conduction-band bottom it is so large that the named shells are a poor description. Most metals' empty p shells aren't projected on, so their neighbours' counts and shares take in part of that weight.", "The remaining notes are on the crystal's structure and ground state.", "Another structure of this formula, one from Alexandria in space group I-42d, lies 5 meV per atom below the crystal."]}, "run_times": {"this_property": ["Our DFT code, r²SCAN+rVV10 single point with density of states (8 atoms, 96 k-points, 728-point k-mesh for the density of states): 26 s on 16 vCPUs (AMD EPYC)."]}}